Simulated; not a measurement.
{"series": "Core levels after a step on hydroxylated α-Al₂O₃(0001), with 15.3 bridging OH per nm²: first SiL₄ binds at O–H and loses L as HL; and in this step the grafted group loses L as HL to another O–H", "what_changes": "the ligand L", "about": "These values are gathered from the members' own records, and the series may have further members that aren't given here. A pair of members is compared in the methods that have both. The methods disagree on it if two put it in opposite orders, each by more than any stated margin, and it's otherwise too close to tell if one is within that margin. Signs are counted likewise. A percentage is null where the mean size is within the margin. Agreement between methods doesn't show that they're right.", "quantities": [{"quantity": "Si 2p3/2 binding energy from the clean face's vacuum level, in eV", "methods_and_checks": ["Plane-wave PAW DFT in VASP 6.6.1, as the difference of total energies with and without a core hole, corrected on a surface for the hole's periodic images. Each functional takes the same structure, which r²SCAN+rVV10 in our DFT code relaxed, mostly from a learned potential's proposal. Each element's binding energies are tied to one measured line, so the functionals' agreement on their size shows little, and it's their changes between members that test them. The runs have a frozen core, and on our test molecules r²SCAN's 2p shifts of Al, Si, P and S were on average 6 to 7% larger than all-electron PySCF's, by up to 0.6 eV, and some metals' were off by as large a share or more. A small shift whose initial- and final-state parts nearly cancel can be off by a larger one. A member with unlike atoms of an element gives the sort that its note names. Unless the quantity names an element, that atom can be of another element from one member to the next, as the one that binds comes first. Outside metals each face has its own zero, its vacuum level, so a change of binding energy between faces includes that of their potentials, and spectra wouldn't show it as it stands. Members can differ in their site and coverage, and their own records have the known errors."], "members": [{"member": "Cl", "note": "2p3/2 of Si in Cl2Si, bonded to 2 Cl, and to 3 O of the surface; its sort is unchecked against measurements", "r²SCAN": 106.96, "HSE06": 107.02, "PBEsol": 106.73}, {"member": "OEt", "note": "2p3/2 of Si in C4H10O2Si, bonded to 2 O, and to 2 O of the surface; its sort is unchecked against measurements", "r²SCAN": 106.42, "HSE06": 106.43, "PBEsol": 106.24}], "agreement": {"margin": 0.1, "all methods": {"on_each_member's_sign": {"agree": 2, "disagree": 0}, "on_each_pair's_order": {"agree": 1, "disagree": 0}}, "HSE06 against r²SCAN": {"on_each_member's_sign": {"agree": 2, "disagree": 0}, "on_each_pair's_order": {"agree": 1, "disagree": 0}, "mean_difference": 0.035, "mean_absolute_difference_as_percent_of_the_mean_size": 0.0, "mean_absolute_difference_in_changes_between_members_as_percent_of_their_mean_size": 9.3}, "PBEsol against r²SCAN": {"on_each_member's_sign": {"agree": 2, "disagree": 0}, "on_each_pair's_order": {"agree": 1, "disagree": 0}, "mean_difference": -0.205, "mean_absolute_difference_as_percent_of_the_mean_size": 0.2, "mean_absolute_difference_in_changes_between_members_as_percent_of_their_mean_size": 9.3}}}, {"quantity": "shift from the substrate's own line, of a surface atom that the species has changed, in eV", "methods_and_checks": ["Plane-wave PAW DFT in VASP 6.6.1, as the difference of total energies with and without a core hole, corrected on a surface for the hole's periodic images. Each functional takes the same structure, which r²SCAN+rVV10 in our DFT code relaxed, mostly from a learned potential's proposal. Each element's binding energies are tied to one measured line, so the functionals' agreement on their size shows little, and it's their changes between members that test them. The runs have a frozen core, and on our test molecules r²SCAN's 2p shifts of Al, Si, P and S were on average 6 to 7% larger than all-electron PySCF's, by up to 0.6 eV, and some metals' were off by as large a share or more. A small shift whose initial- and final-state parts nearly cancel can be off by a larger one. A member with unlike atoms of an element gives the sort that its note names. Unless the quantity names an element, that atom can be of another element from one member to the next, as the one that binds comes first. Outside metals each face has its own zero, its vacuum level, so a change of binding energy between faces includes that of their potentials, and spectra wouldn't show it as it stands. Members can differ in their site and coverage, and their own records have the known errors."], "members": [{"member": "Cl", "note": "1s of surface O bonded to 2 Al, and to Si of the species; its sort is unchecked against measurements", "r²SCAN": 0.71, "HSE06": 0.71, "PBEsol": 0.67}, {"member": "OEt", "note": "1s of surface O bonded to 2 Al, and to Si of the species; its sort is unchecked against measurements", "r²SCAN": 1.02, "HSE06": 1.01, "PBEsol": 0.98}], "agreement": {"margin": 0.1, "all methods": {"on_each_member's_sign": {"agree": 2, "disagree": 0}, "on_each_pair's_order": {"agree": 1, "disagree": 0}}, "HSE06 against r²SCAN": {"on_each_member's_sign": {"agree": 2, "disagree": 0}, "on_each_pair's_order": {"agree": 1, "disagree": 0}, "mean_difference": -0.005, "mean_absolute_difference_as_percent_of_the_mean_size": 0.6, "mean_absolute_difference_in_changes_between_members_as_percent_of_their_mean_size": 3.2}, "PBEsol against r²SCAN": {"on_each_member's_sign": {"agree": 2, "disagree": 0}, "on_each_pair's_order": {"agree": 1, "disagree": 0}, "mean_difference": -0.04, "mean_absolute_difference_as_percent_of_the_mean_size": 4.6, "mean_absolute_difference_in_changes_between_members_as_percent_of_their_mean_size": 0.0}}}]}